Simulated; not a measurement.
{"formula": "YAsSe", "space_group": "Pnma", "property": "electron–phonon coupling and superconductivity", "method": {"name": "An attempt at harmonic phonons and their coupling to the electrons by linear response in r²SCAN, without spin–orbit coupling", "program": "dft", "known_error": "In our tests on 39 superconductors it gave 0.3 to 5.5 times the measured transition temperature, and typically 1.3 times, on 20 its λ was typically 1.5 times the value inferred from experiment, and a few metals that hardly superconduct, or don't, got transitions of up to 12 K."}, "caution": "The crystal's structure or ground state is in some doubt; see the notes after the results.", "structure": {"cell": {"a": 17.545, "b": 3.896, "c": 3.943}, "sites": [["Y", "4c", 0.1398, 0.25, 0.2339], ["As", "4c", 0.0019, 0.25, 0.711], ["Se", "4c", 0.3126, 0.25, 0.2363]], "relaxed_in": "r²SCAN", "starting_structure": "a calculated one from the Materials Project"}, "values": {"electron_phonon_coupling_lambda": null, "superconducting_temperature_K": null}, "ground_state": {"method": "r²SCAN", "program": "dft", "energy_above_hull_meV_per_atom": 0, "magnetic_order": "none"}, "notes_on_the_results": {"notes": ["No value is given. On its mesh of k-points, and without spin–orbit coupling, r²SCAN gives it a gap of about 0.7 eV, so the linear response wasn't started. The crystal may be a semiconductor, or a semimetal whose small pockets that mesh misses.", "The remaining notes are on the crystal's structure and ground state.", "The ground state's bands, in r²SCAN, touch or overlap only slightly, and that functional can close a real gap."]}, "run_times": {"this_property": ["r²SCAN single point, 3 runs (12 atoms): from 12 s (32 k-points) to 23 s (160 k-points) on 4 vCPUs (AMD EPYC), summing to 56 s.", "r²SCAN relaxation (12 atoms, 64 k-points, 5 steps): 32 s on 4 vCPUs (AMD EPYC).", "r²SCAN relaxation (12 atoms, 160 k-points, 6 steps): 16 s on 16 vCPUs (AMD EPYC).", "Together these used 10 vCPU-minutes."]}}